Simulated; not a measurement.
{"formula": "UC10O2N2H10Cl4", "space_group": "P-1", "property": "orbital make-up of the electronic states", "method": {"name": "r²SCAN+rVV10, with Löwdin's projections of the states", "program": "our DFT code", "known_error": "In our tests on 61 crystals, our DFT code and VASP agreed within 0.05 eV on a centre and 1 point on a share nine times in ten, but another choice of orbitals often changes a share by 10 to 60% of itself, and typically moves a centre by 0.1 eV, or by 0.3 for an early metal's d and 0.7 for a metal's p."}, "notes": ["Our DFT code projects the states on free atoms' orbitals, made orthogonal by Löwdin's method, and our own script averages over energy, so counts and shares are approximate.", "A shell's centre is the mean energy of the middle 80% of its filled states, over all its element's atoms, and its marks are the means around their 10% and 90% points. Its count includes its share of the bonds, so a formally empty shell has one too.", "Energies are from the valence-band top, and states are counted down to −12 eV. A shell may have gaps between its marks, so its centre is a mean and needn't be a level. Weight in a distant band can pull a mark far out, and the centre too.", "In reality the 5f states of U are much changed by spin–orbit coupling and by correlation, which are left out, so their figures are only a rough guide.", "The shares of the highest filled and the lowest empty state are means over any states that are degenerate with them. Those within 0.3 eV can differ, since a flatter band nearby can outweigh that state.", "The rest of the states lies in shells that aren't named, such as most elements' outer s, or in no orbital, as between the atoms. Most metals' empty p shells aren't projected on, so their neighbours' counts and shares take in part of that weight.", "The d shell of U is wide enough to take in part of the neighbours' states, so its weight in the filled states can be too high.", "The remaining notes are on the crystal's structure and ground state.", "In a crystal of molecules, the gap in r²SCAN+rVV10 was typically 35 to 45% narrower than by G₀W₀ in our tests.", "With spin–orbit coupling a gap in r²SCAN+rVV10 is usually too narrow, so it needn't be nearer the real one than the gap without."], "caution": "Some of these results are doubtful; see the notes after them.", "structure": {"cell": {"a": 5.438, "b": 8.581, "c": 8.739, "alpha": 71.08, "beta": 70.86, "gamma": 86.39}, "sites": [["N", "2i", 0.3823, 0.2839, 0.2535], ["H", "2i", 0.1456, 0.4682, 0.172], ["H", "2i", 0.2148, 0.6299, 0.3436], ["H", "2i", 0.2945, 0.7555, 0.4755], ["H", "2i", 0.3543, 0.2227, 0.177], ["H", "2i", 0.3801, 0.896, 0.6596], ["U", "1a", 0, 0, 0], ["C", "2i", 0.265, 0.4261, 0.2539], ["C", "2i", 0.3063, 0.5131, 0.3515], ["C", "2i", 0.418, 0.6981, 0.5513], ["C", "2i", 0.4711, 0.4531, 0.4499], ["C", "2i", 0.4647, 0.7805, 0.6512], ["O", "2i", 0.3265, 0.9437, 0.9228], ["Cl", "2i", 0.0221, 0.926, 0.3171], ["Cl", "2i", 0.1528, 0.3086, 0.9464]], "relaxed_in": "r²SCAN+rVV10", "starting_structure": "a measured one from the Crystallography Open Database"}, "values": {"filled_shells": {"N 2p": {"electrons_per_atom": 3.4, "centre_eV": -6.71, "lower_mark_eV": -10.8, "upper_mark_eV": -2.6}, "H 1s": {"electrons_per_atom": 0.6, "centre_eV": -6.11, "lower_mark_eV": -9.9, "upper_mark_eV": -3.5}, "U 6d": {"electrons_per_atom": 1.8, "centre_eV": -2.56, "lower_mark_eV": -3.3, "upper_mark_eV": -1.5}, "U 5f": {"electrons_per_atom": 2.7, "centre_eV": -1.51, "lower_mark_eV": -2.4, "upper_mark_eV": -0.3}, "C 2p": {"electrons_per_atom": 2.7, "centre_eV": -4.88, "lower_mark_eV": -9.4, "upper_mark_eV": -1.3}, "O 2p": {"electrons_per_atom": 4.3, "centre_eV": -2.4, "lower_mark_eV": -3.8, "upper_mark_eV": -0.9}, "Cl 3p": {"electrons_per_atom": 5.5, "centre_eV": -0.97, "lower_mark_eV": -2.1, "upper_mark_eV": -0.3}}, "shares_within_0.3_eV_of_the_valence_band_top_percent": {"Cl 3p": 62, "U 5f": 13, "O 2p": 13, "C 2p": 7, "the rest": 5}, "shares_within_0.3_eV_of_the_conduction_band_bottom_percent": {"U 5f": 58, "C 2p": 30, "N 2p": 10, "Cl 3p": 1, "the rest": 1}, "shares_of_the_highest_filled_state_percent": {"Cl 3p": 55, "U 5f": 16, "O 2p": 13, "C 2p": 11, "the rest": 5}, "shares_of_the_lowest_empty_state_percent": {"C 2p": 66, "N 2p": 21, "U 5f": 11, "Cl 3p": 1, "the rest": 2}}, "ground_state": {"method": "r²SCAN+rVV10", "program": "our DFT code", "energy_above_hull_meV_per_atom": 181, "magnetic_order": "none"}, "notes_on_the_results": {"notes": ["What a shell has below the lowest energy that is counted, as in the 2s bands of N, O and F, is left out, so its count can be short. That limit may run through a band here, so the marks and centres of N 2p may depend on it."]}, "run_times": {"this_property": ["Our DFT code, r²SCAN+rVV10 single point with density of states (29 atoms, 60 k-points, 539-point k-mesh for the density of states): 57 s on 16 vCPUs (AMD EPYC)."]}}